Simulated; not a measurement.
{"material": "amorphous Al₇₅Mg₂₅ oxynitride with 10% N", "nominal_atomic_percent": {"Al": 32.47, "Mg": 10.82, "N": 5.67, "O": 51.03}, "how_its_cells_were_made": "The learned potential PET-MAD-S 1.6 cooled 6 melts of about 97 atoms (starting temperature 3100 to 3600 K) at 69 to 80 K/ps, with its pressure corrected to DFT's, to 45% of their starting temperature, and then to 300 K in a few ps. VASP, in r²SCAN+rVV10 without spin, then relaxed each glass's atoms and volume at 0 K. Springs kept the hot anions from pairing. So fast a quench leaves more disorder than a real glass has, and the composition may really crystallise or unmix.", "cell": "Number 6 of 6. One cell's values scatter about the glass's.", "atoms_in_the_cell": {"Al": 31, "Mg": 10, "N": 5, "O": 49}, "structure": {"method": "A learned potential's quench, last relaxed in r²SCAN+rVV10 by our DFT code.", "cubic_cell_side_angstrom": 10.108, "positions_angstrom": {"Al": [[8.54, 4.88, 7.91], [9.15, 7.48, 7.14], [1.18, 9.16, 2.72], [3.77, 8.78, 8.79], [6.12, 4.26, 0.75], [8.6, 2.28, 9.97], [1.54, 6.91, 5.25], [5.96, 3.82, 6.79], [6.41, 9.96, 6.66], [7.09, 7.86, 4.81], [8.39, 6.52, 0.78], [8.15, 9.59, 2.07], [0.31, 1.47, 2.49], [8.4, 3.56, 2.58], [3.69, 2.01, 6.27], [2.04, 6.51, 7.69], [6.72, 4.65, 4.1], [9.75, 10.09, 9.2], [9.08, 9.82, 4.88], [6.39, 1.6, 1.73], [5.08, 6.58, 0.38], [2.61, 4.42, 3.97], [3.87, 9.53, 5.45], [2.97, 3.94, 0.91], [1.28, 1.91, 5.48], [9.86, 4.47, 5.29], [1.51, 6.81, 0.37], [3.26, 7.45, 2.93], [6.12, 6.98, 7.63], [2.39, 0.83, 0.16], [0.01, 4.61, 0.63]], "Mg": [[5.36, 9.23, 2.54], [7.24, 9.17, 9.64], [5.36, 1.55, 9.08], [1.53, 9.84, 7.17], [8.79, 1.89, 6.79], [6.36, 1.6, 4.41], [1.14, 3.03, 8.19], [4.63, 6.64, 5.25], [3.17, 1.61, 3.16], [3.86, 4.46, 8.37]], "N": [[4.43, 4.82, 0.21], [6.74, 2.62, 0.2], [9.66, 9.92, 3.13], [1.87, 0.59, 1.91], [6.01, 8.21, 6.28]], "O": [[6.58, 4.12, 2.45], [0.85, 7.61, 6.88], [2.96, 3.27, 5.25], [5.06, 0.78, 5.86], [5.33, 5.43, 7.21], [3.36, 9.12, 7.11], [9.29, 4.02, 9.28], [5.91, 3.46, 5.09], [7.77, 6.52, 8.05], [7.58, 3.54, 7.31], [4.72, 2.82, 7.58], [5.08, 1.23, 2.88], [8.73, 8.13, 5.48], [3.52, 5.91, 3.71], [9.96, 6.44, 9.98], [4.52, 7.62, 1.64], [4.27, 8.5, 4.07], [7.68, 0.67, 5.65], [2.97, 6.52, 6.22], [9.45, 5.62, 6.59], [8.92, 5.16, 1.8], [9.54, 1.64, 8.56], [0.69, 2.47, 3.87], [2.19, 1.69, 7.16], [9.69, 2.84, 1.38], [6.44, 6.28, 4.46], [8.92, 8.85, 8.31], [2.75, 0.73, 4.93], [8.86, 0.5, 0.52], [6.52, 10.04, 1.19], [5.28, 7.72, 9.05], [1.09, 5.33, 4.52], [1.97, 4.86, 8.2], [0.16, 0.48, 5.94], [0.16, 3.13, 6.34], [1.84, 7.8, 1.74], [8.45, 4.2, 4.26], [2.61, 7.37, 9.17], [3.95, 0.18, 9.68], [1.36, 9.92, 9.19], [7.11, 9.04, 3.53], [6.77, 5.91, 0.38], [1.66, 5.12, 0.96], [8.18, 8.15, 1.06], [3.04, 3.45, 2.56], [1.77, 8.19, 4.12], [7.73, 1.87, 2.88], [6.55, 0.3, 8.29], [2.41, 2.61, 9.94]]}}, "density": {"method": "The volume that VASP's r²SCAN+rVV10 gave after the learned potential's quench.", "known_error": "It was 4% from the measured density (root mean square) in 45 oxide glasses and dense films.", "g_per_cm3": 3.11}, "thermal_conductivity": {"method": "Calculated by the harmonic theory of Allen and Feldman, in r²SCAN+rVV10 without spin, by our plane-wave PAW DFT code. That relaxed the cell's atoms again at its volume, to 0.003 eV/Å, and found its force constants by perturbation theory, at 500 eV and Γ. They were interpolated to 4×4×4 wavevectors, with the long-ranged forces of the Born charges. A mode's diffusivity sums its couplings to the others by the heat flux, and we gave that sum's delta function a Gaussian's standard deviation of 1.6 meV, which is four spacings of the lower half of the modes. The modes have Bose–Einstein statistics, and the structure is frozen at every temperature. Anharmonicity, the long free paths of sound waves, any electrons' heat and a film's interfaces are left out.", "known_error": "It usually reads low, and it failed its check on films. For about 55 bulk oxide glasses at room temperature, it gave a median 0.8 of the measured value, and 0.65 to 1.1 for eight in ten. About a quarter of those were measured as diffusivities, which we multiplied by our own heat capacities. For 19 oxide and nitride films the median was 0.8 too, but that range was 0.5 to 1.6, and it predicted the changes between one laboratory's films no better than assuming none. In–Zn and In–Ga–Zn oxides read 0.45 to 0.75, and no oxide of Hf or Zr could be checked. Other temperatures are nearly unchecked, and the cold values can be much lower still, as Si₃N₄'s was at 100 K.", "cautions": ["Some of these results are doubtful; see the notes after them."], "at_300_k_w_per_m_k": 1.58, "along_x_y_and_z_at_300_k_w_per_m_k": [1.53, 1.69, 1.51], "by_temperature_w_per_m_k": {"100 K": 0.619, "150 K": 0.977, "200 K": 1.24, "250 K": 1.44, "300 K": 1.58, "400 K": 1.76, "500 K": 1.86, "600 K": 1.92}, "notes_on_the_results": {"cautions": ["In this cell, halving or doubling the Gaussian changes the value at 100 K by 11%."]}}, "dielectric_response": {"method": "Perturbation theory in r²SCAN+rVV10 by our DFT code, on a shifted 2×2×2 mesh, with the ions' part from the harmonic modes at Γ. One soft mode can dominate that part in a cell.", "known_error": "These weren't themselves checked against measurements. In 356 oxide cells both constants were a median 2% above those of a method in VASP, whose static constant erred by about 25% against measured oxides. That one was 1.6 to 1.8 times too high for five of nine films with much La or Zr, and only 0.4 to 0.6 of the four highest measured constants, those of Nb₂O₅, SrTa₂O₆, LaLuO₃ and a bismuth borate.", "electronic_dielectric_constant": 2.96, "static_dielectric_constant": 8.82, "mean_born_charges_e": {"Al": 2.67, "Mg": 2.03, "N": -2.13, "O": -1.88}}, "run_times": ["r²SCAN+rVV10 relaxation, perturbation theory with a field and Allen–Feldman sums in our DFT code (95 atoms): 274 s on 16 vCPUs (AMD EPYC)."]}